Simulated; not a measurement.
{"formula": "K2RuBr2Cl4", "space_group": "Fmmm", "property": "band gap", "method": {"name": "HSE06, without phonons or spin–orbit coupling", "program": "dft", "known_error": "In our one test on a magnet of a 4d or 5d metal HSE06's gap was about 2 eV wider than the measured one, and in 44 magnetic insulators of 3d metals it missed by 0.7 eV on average."}, "notes": ["Whether the gap is direct is judged in the zone of the magnetic cell, which is twice as large as the crystal's primitive cell and folds its bands.", "The remaining notes are on the crystal's structure and ground state.", "r²SCAN+rVV10 can choose the wrong magnetic order, or give one to a crystal that really has none."], "caution": "The crystal's structure or ground state is in some doubt; see the notes after the results.", "structure": {"cell": {"a": 9.283, "b": 10.111, "c": 10.182}, "sites": [["K", "8f", 0.25, 0.25, 0.25], ["Ru", "4a", 0, 0, 0], ["Br", "8i", 0, 0, 0.2454], ["Cl", "8g", 0.2472, 0, 0], ["Cl", "8h", 0, 0.2331, 0]], "relaxed_in": "r²SCAN+rVV10", "starting_structure": "a calculated one from the Alexandria database"}, "values": {"band_gap_eV": 1.68, "gap_type": "indirect", "least_direct_gap_eV": 1.76}, "ground_state": {"method": "r²SCAN+rVV10", "program": "dft", "energy_above_hull_meV_per_atom": 3, "band_gap_eV": 0.32, "magnetic_order": "antiferromagnetic"}, "notes_on_the_results": {"notes": ["The remaining notes are on the crystal's structure and ground state.", "The crystal's relaxation began in space group I4/mmm with 9 atoms in the primitive cell, and didn't keep that symmetry.", "The ground state leaves out spin–orbit coupling, which is strong on Ru, and can change or remove the moments, and with them the order and any gap."]}, "run_times": {"this_property": ["HSE06 single point with band energies (18 atoms, 3×3×3 k-mesh, bands at 5 k-points, spin-polarised): 63 s on 16 vCPUs (Intel Xeon)."]}}